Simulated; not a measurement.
{"material": "amorphous Al₂Zr₂O₇ on monolayer WSe₂", "family": "amorphous insulators on monolayer channels", "design": {"channel": "WSe2", "host": "Al", "guest": "Zr", "share": 0.5, "nitrogen": 0}, "what": "one periodic stack of amorphous Al₂Zr₂O₇ and monolayer WSe₂, with two interfaces", "formula": "Al24W12Zr24H8O88Se24", "method": "A stack is periodic, with one perfect trigonal prismatic sheet of 12 formula units between the two faces of a film of the insulator. The film was melted and quenched alone by the learned potential PET-MAD, with every mass set to 25 u, and four hydrogens on each face, which extra anions balance (two H₂O in an oxide). Restraints kept it within 21 Å, the anions apart, and each hydrogen on an anion near its face. That potential, with D3's dispersion, laid the sheet on the film and set the stack's height. Then r²SCAN+rVV10 relaxed its atoms for up to about eight steps at Γ, and r²SCAN at one other k-point lined up the sheet and the film's middle by the potentials at their atoms. The insulator's edges are medians over 6 cells of the glass alone, which PET-MAD quenched and r²SCAN relaxed. They are from PBE0 with 1/ε∞ of exact exchange, in one snapshot of PET-MAD's zero-point and 300 K vibrations. The sheet is cut from the 2H crystal, as r²SCAN+rVV10 relaxes that. Its edges are the free sheet's in HSE06, each moved as spin–orbit coupling moves r²SCAN's. The code is our DFT code, but for the crystal, the spin–orbit shifts and the glass's ε∞, which are VASP's.", "check_against_measurements": {"summary": "This method failed its check, against 20 barriers for holes by photoemission on MoS₂ and WS₂ of one or more layers. A change of insulator was 1.31 eV off (root mean square), where 0.5 was allowed and predicting no change gives 1.28. The values were 1.0 eV off, and the worst, one each of TiO₂ and ZnO, 2.5 eV. Three changes of channel on silica were 0.95 eV off, against 0.57. Six conduction edges by internal photoemission were from 0.4 eV too low to 1.4 eV too high. These figures are from before hydrogen was tethered to the anions in the melt. The channel's gap, which the barrier for electrons subtracts, is unchecked, as are the density, the permittivity and the bonds.", "properties": {}}, "caveats": ["The barriers rest on the dipoles of the film's faces, which the potential and the assumed amount of hydrogen set, and the standard errors leave that out. The potential feels no long-range field, and nothing keeps a film unpolarised. So a stack's barriers are for the film's middle, between faces whose own can differ by 2 eV. An insulator that is grown on a sheet may meet it quite differently, and its screening of the sheet's gap isn't included.", "A stack has a gap if r²SCAN gives it over 0.3 eV at its one k-point. The others are averaged in, and the mean is unsound if they are the majority.", "By our own rule, a cell is partly crystallised if its cations' strongest Bragg peak is over half a perfect crystal's. Glassy ones have 0.15 to 0.4 of it, and some lie between.", "The hybrid's gaps of these glasses can miss those of real films by about 2 eV either way. Silica's is 9.9 eV against a measured 8.9 (Afanas'ev and Stesmans, 2000).", "The quick quench leaves defects in some films, such as molecules of water, or silicon with under four anions."], "this_stack": {"electron_barrier_ev": 1.121, "hole_barrier_ev": 3.447, "r2scan_gap_at_one_k_point_ev": 2.27}, "mean_of_all_stacks": {"electron_barrier_ev": 1.216, "hole_barrier_ev": 3.355, "percent_with_a_gap": 100.0}, "partly_crystallised": false, "strongest_bragg_peak_of_the_cations": 0.307, "closest_pair_across_without_hydrogen": {"atoms": "Se–O", "angstrom": 3.03}, "hydrogens_on_no_anion": 0, "oxygens_with_two_or_more_hydrogens": 0, "quench_ps": 14.1, "structure_from_learned_potential": {"lattice_angstrom": [[11.424, 0.0, 0.0], [-5.712, 9.894, 0.0], [0.0, 0.0, 25.082]], "sites_fractional": [["W", 0.2057, 0.7089, 0.0726], ["Se", 0.8728, 0.3756, 0.0065], ["Se", 0.8732, 0.377, 0.1399], ["W", 0.3724, 0.0415, 0.0722], ["Se", 0.0391, 0.7094, 0.0063], ["Se", 0.0396, 0.709, 0.1392], ["W", 0.2055, 0.2088, 0.0725], ["Se", 0.8737, 0.8788, 0.008], ["Se", 0.8732, 0.8753, 0.1398], ["W", 0.3722, 0.5431, 0.0724], ["Se", 0.0384, 0.209, 0.007], ["Se", 0.0416, 0.211, 0.14], ["W", 0.5388, 0.8753, 0.0733], ["Se", 0.2051, 0.5419, 0.0062], ["Se", 0.2063, 0.5431, 0.1392], ["W", 0.5393, 0.3764, 0.0725], ["Se", 0.2057, 0.042, 0.006], ["Se", 0.2076, 0.043, 0.1385], ["W", 0.7058, 0.7103, 0.0729], ["Se", 0.3726, 0.3761, 0.0062], ["Se", 0.3717, 0.3761, 0.1379], ["W", 0.8742, 0.0444, 0.0747], ["Se", 0.5399, 0.7102, 0.0065], ["Se", 0.5383, 0.7082, 0.1394], ["W", 0.7072, 0.2106, 0.0737], ["Se", 0.3733, 0.8749, 0.0061], ["Se", 0.3717, 0.8756, 0.1391], ["W", 0.8733, 0.5424, 0.0727], ["Se", 0.5406, 0.2097, 0.0069], ["Se", 0.5378, 0.2088, 0.1388], ["W", 0.0405, 0.8763, 0.0731], ["Se", 0.7067, 0.5442, 0.0063], ["Se", 0.7065, 0.5434, 0.1382], ["W", 0.039, 0.3761, 0.0732], ["Se", 0.7084, 0.0441, 0.0088], ["Se", 0.7049, 0.0424, 0.1403], ["O", 0.9498, 0.2723, 0.4752], ["Al", 0.6791, 0.6517, 0.4945], ["Zr", 0.777, 0.9355, 0.8729], ["Zr", 0.0768, 0.9923, 0.4301], ["Zr", 0.2991, 0.0461, 0.6576], ["O", 0.8591, 0.8507, 0.6012], ["Zr", 0.4603, 0.1974, 0.4994], ["O", 0.6239, 0.8181, 0.6489], ["O", 0.6731, 0.5145, 0.6259], ["O", 0.6026, 0.4485, 0.3456], ["O", 0.8871, 0.972, 0.699], ["Zr", 0.1713, 0.7327, 0.6891], ["O", 0.0798, 0.2593, 0.5648], ["O", 0.3446, 0.2837, 0.5306], ["O", 0.1517, 0.5176, 0.4461], ["O", 0.5618, 0.1975, 0.8765], ["O", 0.8145, 0.635, 0.5271], ["O", 0.7965, 0.6343, 0.8142], ["O", 0.7716, 0.7702, 0.8977], ["O", 0.7476, 0.8928, 0.7975], ["Zr", 0.1573, 0.5862, 0.8276], ["Al", 0.5518, 0.3228, 0.2969], ["Al", 0.695, 0.1135, 0.6048], ["Al", 0.6781, 0.1009, 0.7677], ["O", 0.7298, 0.0128, 0.5597], ["Al", 0.958, 0.8834, 0.6662], ["Zr", 0.7875, 0.4565, 0.5723], ["O", 0.7166, 0.5501, 0.4295], ["O", 0.2327, 0.8498, 0.6228], ["O", 0.4909, 0.2468, 0.6572], ["Zr", 0.982, 0.7934, 0.5593], ["O", 0.3229, 0.7958, 0.8452], ["Zr", 0.9919, 0.3645, 0.3996], ["Al", 0.7129, 0.859, 0.5864], ["O", 0.0188, 0.6507, 0.8483], ["O", 0.5895, 0.3742, 0.5436], ["O", 0.3491, 0.9441, 0.715], ["O", 0.9384, 0.6576, 0.6185], ["O", 0.1023, 0.9881, 0.6201], ["O", 0.8233, 0.1878, 0.6513], ["O", 0.1081, 0.3803, 0.342], ["Al", 0.6489, 0.5263, 0.7821], ["O", 0.1385, 0.7902, 0.5166], ["O", 0.2568, 0.8004, 0.3928], ["Zr", 0.37, 0.5994, 0.4457], ["O", 0.4982, 0.7637, 0.4048], ["O", 0.3489, 0.5927, 0.2828], ["O", 0.5061, 0.3675, 0.8078], ["O", 0.2966, 0.0557, 0.4495], ["O", 0.7743, 0.796, 0.4549], ["Zr", 0.9798, 0.2544, 0.827], ["Zr", 0.344, 0.8854, 0.5535], ["O", 0.6196, 0.2215, 0.7526], ["O", 0.797, 0.3956, 0.6568], ["O", 0.1246, 0.0359, 0.2569], ["Al", 0.4364, 0.6427, 0.569], ["O", 0.0583, 0.259, 0.6863], ["Zr", 0.0917, 0.4151, 0.5272], ["Zr", 0.98, 0.7475, 0.779], ["Al", 0.3128, 0.5578, 0.6722], ["O", 0.6777, 0.995, 0.3319], ["Al", 0.8177, 0.5793, 0.676], ["O", 0.4765, 0.2949, 0.4218], ["O", 0.3266, 0.0727, 0.8069], ["O", 0.6892, 0.4717, 0.7252], ["O", 0.9347, 0.5093, 0.4026], ["O", 0.9745, 0.4859, 0.5467], ["Al", 0.6555, 0.1292, 0.3457], ["O", 0.3138, 0.546, 0.8346], ["O", 0.6643, 0.9921, 0.4443], ["O", 0.2026, 0.1103, 0.3696], ["O", 0.6737, 0.2795, 0.3163], ["O", 0.3438, 0.0733, 0.5693], ["Zr", 0.4763, 0.3849, 0.6044], ["O", 0.0395, 0.4143, 0.8706], ["O", 0.2786, 0.2465, 0.6316], ["O", 0.7926, 0.2363, 0.3899], ["O", 0.0561, 0.9901, 0.511], ["O", 0.727, 0.2455, 0.5609], ["O", 0.5159, 0.0225, 0.8085], ["O", 0.6064, 0.711, 0.5463], ["O", 0.8268, 0.7322, 0.706], ["O", 0.5268, 0.0151, 0.6268], ["O", 0.073, 0.4486, 0.7677], ["Al", 0.3736, 0.1361, 0.3853], ["O", 0.6259, 0.9591, 0.7236], ["O", 0.368, 0.473, 0.3832], ["O", 0.4068, 0.7694, 0.5907], ["O", 0.1857, 0.2478, 0.8043], ["O", 0.5183, 0.3754, 0.2373], ["O", 0.6086, 0.9348, 0.9007], ["O", 0.1445, 0.5303, 0.6586], ["O", 0.3975, 0.1779, 0.3124], ["Zr", 0.742, 0.9094, 0.3861], ["O", 0.9549, 0.1078, 0.8753], ["O", 0.7611, 0.1471, 0.836], ["Zr", 0.4536, 0.9085, 0.4283], ["O", 0.9412, 0.0369, 0.4039], ["O", 0.2243, 0.1295, 0.7202], ["Al", 0.8942, 0.1236, 0.6942], ["Al", 0.5181, 0.4637, 0.4037], ["Zr", 0.7428, 0.1539, 0.49], ["O", 0.3058, 0.5354, 0.5249], ["O", 0.7716, 0.7706, 0.3514], ["Al", 0.6393, 0.3177, 0.6948], ["Al", 0.5042, 0.8765, 0.6672], ["O", 0.5153, 0.5511, 0.464], ["Zr", 0.3617, 0.4377, 0.7935], ["O", 0.3086, 0.4312, 0.7159], ["O", 0.4961, 0.029, 0.5013], ["Al", 0.8243, 0.7161, 0.4054], ["O", 0.6687, 0.2771, 0.4651], ["Al", 0.2087, 0.2611, 0.6917], ["O", 0.0463, 0.9311, 0.8039], ["Zr", 0.7212, 0.3859, 0.3964], ["O", 0.2777, 0.3222, 0.2826], ["O", 0.8628, 0.2029, 0.7498], ["O", 0.5573, 0.6094, 0.7646], ["Zr", 0.122, 0.696, 0.4429], ["Zr", 0.97, 0.3964, 0.696], ["Al", 0.2326, 0.1519, 0.3014], ["Zr", 0.6909, 0.8055, 0.7283], ["O", 0.9673, 0.5855, 0.7154], ["Al", 0.183, 0.0891, 0.7889], ["Al", 0.5007, 0.2016, 0.8074], ["Al", 0.3379, 0.9154, 0.7888], ["Al", 0.2765, 0.4527, 0.3226], ["O", 0.498, 0.0757, 0.3812], ["Al", 0.6059, 0.0663, 0.8698], ["O", 0.4076, 0.53, 0.6219], ["O", 0.3345, 0.7629, 0.4835], ["Zr", 0.1672, 0.1477, 0.5627], ["O", 0.0021, 0.7881, 0.4177], ["O", 0.3673, 0.7221, 0.6967], ["O", 0.1769, 0.7533, 0.7727], ["O", 0.0805, 0.8528, 0.7023], ["H", 0.3577, 0.3581, 0.2591], ["H", 0.0439, 0.0329, 0.2447], ["H", 0.5806, 0.4624, 0.2225], ["H", 0.4115, 0.6807, 0.2968], ["H", 0.937, 0.5972, 0.8681], ["H", 0.5651, 0.2497, 0.9073], ["H", 0.4029, 0.8112, 0.8644], ["H", 0.7805, 0.7126, 0.8706]]}, "structure_after_r2scan": {"lattice_angstrom": [[11.424, 0.0, 0.0], [-5.712, 9.894, 0.0], [0.0, 0.0, 25.082]], "sites_fractional": [["W", 0.2295, 0.7668, 0.0676], ["Se", 0.8969, 0.4346, 0.0016], ["Se", 0.8974, 0.4339, 0.1353], ["W", 0.3955, 0.0989, 0.0675], ["Se", 0.0617, 0.7663, 0.0014], ["Se", 0.0641, 0.7681, 0.1347], ["W", 0.2294, 0.2664, 0.0678], ["Se", 0.8947, 0.9343, 0.0024], ["Se", 0.8975, 0.9345, 0.135], ["W", 0.3954, 0.5999, 0.0684], ["Se", 0.0629, 0.2671, 0.0014], ["Se", 0.0641, 0.2678, 0.135], ["W", 0.5631, 0.9332, 0.0682], ["Se", 0.2295, 0.5999, 0.001], ["Se", 0.2292, 0.6009, 0.1348], ["W", 0.5625, 0.4341, 0.0692], ["Se", 0.2293, 0.1, 0.0008], ["Se", 0.2306, 0.1004, 0.1343], ["W", 0.7292, 0.7662, 0.069], ["Se", 0.3967, 0.4339, 0.0016], ["Se", 0.3942, 0.4334, 0.1348], ["W", 0.8971, 0.1018, 0.0687], ["Se", 0.563, 0.7653, 0.0025], ["Se", 0.562, 0.7665, 0.1353], ["W", 0.7314, 0.2682, 0.0686], ["Se", 0.3973, 0.9331, 0.0009], ["Se", 0.3958, 0.9331, 0.1344], ["W", 0.8963, 0.6001, 0.0688], ["Se", 0.5641, 0.2691, 0.0029], ["Se", 0.5624, 0.2648, 0.1342], ["W", 0.0635, 0.9342, 0.0679], ["Se", 0.7291, 0.5996, 0.0027], ["Se", 0.7296, 0.5999, 0.1358], ["W", 0.0634, 0.4339, 0.0681], ["Se", 0.7304, 0.1022, 0.0023], ["Se", 0.7295, 0.1004, 0.1351], ["O", 0.9381, 0.2566, 0.4764], ["Al", 0.6689, 0.6366, 0.4961], ["Zr", 0.7809, 0.9227, 0.8754], ["Zr", 0.0688, 0.977, 0.4308], ["Zr", 0.2952, 0.0306, 0.6571], ["O", 0.8491, 0.8362, 0.6033], ["Zr", 0.451, 0.1807, 0.5002], ["O", 0.6134, 0.8105, 0.6532], ["O", 0.666, 0.4989, 0.6273], ["O", 0.5948, 0.4336, 0.3465], ["O", 0.8847, 0.9596, 0.701], ["Zr", 0.1682, 0.7174, 0.6905], ["O", 0.0732, 0.245, 0.5649], ["O", 0.3354, 0.2657, 0.5306], ["O", 0.1403, 0.4995, 0.4462], ["O", 0.5581, 0.1878, 0.8789], ["O", 0.804, 0.6195, 0.5281], ["O", 0.7962, 0.6215, 0.8148], ["O", 0.778, 0.7584, 0.8988], ["O", 0.7459, 0.8801, 0.7999], ["Zr", 0.1587, 0.5768, 0.8294], ["Al", 0.5441, 0.3102, 0.2967], ["Al", 0.6849, 0.096, 0.6071], ["Al", 0.6802, 0.0956, 0.7717], ["O", 0.7186, 0.9956, 0.5613], ["Al", 0.9549, 0.87, 0.6678], ["Zr", 0.7791, 0.4406, 0.5737], ["O", 0.7072, 0.5337, 0.4305], ["O", 0.229, 0.8352, 0.6247], ["O", 0.4858, 0.2334, 0.6589], ["Zr", 0.9711, 0.7795, 0.5598], ["O", 0.3269, 0.7852, 0.845], ["Zr", 0.98, 0.3454, 0.4001], ["Al", 0.7001, 0.8424, 0.5905], ["O", 0.0209, 0.6432, 0.8496], ["O", 0.5806, 0.358, 0.545], ["O", 0.36, 0.9276, 0.7155], ["O", 0.9312, 0.6451, 0.6192], ["O", 0.0957, 0.9713, 0.6205], ["O", 0.8132, 0.1698, 0.6536], ["O", 0.0964, 0.355, 0.3438], ["Al", 0.6477, 0.5133, 0.7833], ["O", 0.1273, 0.7725, 0.5177], ["O", 0.2461, 0.7868, 0.3932], ["Zr", 0.3584, 0.5806, 0.4446], ["O", 0.4891, 0.7469, 0.4052], ["O", 0.3309, 0.5737, 0.286], ["O", 0.5043, 0.3545, 0.8085], ["O", 0.2874, 0.0418, 0.4503], ["O", 0.7635, 0.7793, 0.4558], ["Zr", 0.9796, 0.2456, 0.8288], ["Zr", 0.3311, 0.8644, 0.5534], ["O", 0.6191, 0.2114, 0.754], ["O", 0.7935, 0.3832, 0.6575], ["O", 0.1223, 0.0113, 0.2562], ["Al", 0.4247, 0.6231, 0.5679], ["O", 0.0544, 0.2459, 0.6867], ["Zr", 0.0823, 0.3995, 0.5275], ["Zr", 0.9795, 0.7366, 0.7804], ["Al", 0.3092, 0.5445, 0.6728], ["O", 0.6678, 0.9785, 0.3335], ["Al", 0.8142, 0.5668, 0.6772], ["O", 0.469, 0.2789, 0.4224], ["O", 0.3245, 0.0589, 0.8061], ["O", 0.6864, 0.4593, 0.7258], ["O", 0.924, 0.4917, 0.4036], ["O", 0.9652, 0.4709, 0.5473], ["Al", 0.6451, 0.1131, 0.3457], ["O", 0.3146, 0.5355, 0.8341], ["O", 0.6551, 0.9761, 0.4455], ["O", 0.1925, 0.09, 0.369], ["O", 0.6631, 0.2635, 0.3172], ["O", 0.3358, 0.0583, 0.5711], ["Zr", 0.4702, 0.37, 0.6058], ["O", 0.0433, 0.4071, 0.8721], ["O", 0.2719, 0.2317, 0.6322], ["O", 0.7806, 0.2196, 0.3905], ["O", 0.0478, 0.9741, 0.5121], ["O", 0.7167, 0.2281, 0.563], ["O", 0.5174, 0.0167, 0.8121], ["O", 0.5973, 0.6957, 0.5485], ["O", 0.8256, 0.7203, 0.7072], ["O", 0.5171, 0.9981, 0.6291], ["O", 0.0714, 0.4393, 0.7688], ["Al", 0.3643, 0.1201, 0.3854], ["O", 0.6256, 0.9512, 0.7296], ["O", 0.3583, 0.4533, 0.3835], ["O", 0.3873, 0.7445, 0.5867], ["O", 0.1848, 0.236, 0.803], ["O", 0.5109, 0.3699, 0.2386], ["O", 0.615, 0.9277, 0.9008], ["O", 0.1398, 0.5158, 0.6597], ["O", 0.3908, 0.1645, 0.3131], ["Zr", 0.7341, 0.8947, 0.3871], ["O", 0.9565, 0.0981, 0.8747], ["O", 0.7636, 0.1486, 0.8385], ["Zr", 0.4443, 0.8911, 0.4285], ["O", 0.9334, 0.023, 0.4055], ["O", 0.2208, 0.1142, 0.72], ["Al", 0.8902, 0.1107, 0.6958], ["Al", 0.5103, 0.4483, 0.4045], ["Zr", 0.7318, 0.1356, 0.4923], ["O", 0.2965, 0.5142, 0.5233], ["O", 0.766, 0.7576, 0.3526], ["Al", 0.6356, 0.3048, 0.6959], ["Al", 0.4936, 0.8768, 0.679], ["O", 0.5065, 0.5364, 0.4645], ["Zr", 0.3614, 0.4259, 0.794], ["O", 0.3066, 0.4178, 0.7161], ["O", 0.4846, 0.0102, 0.5019], ["Al", 0.8149, 0.6995, 0.4067], ["O", 0.6597, 0.2609, 0.4671], ["Al", 0.2046, 0.2472, 0.6931], ["O", 0.0423, 0.92, 0.8043], ["Zr", 0.7102, 0.3681, 0.3973], ["O", 0.266, 0.3014, 0.2823], ["O", 0.8633, 0.1923, 0.7517], ["O", 0.5567, 0.597, 0.7652], ["Zr", 0.1121, 0.6798, 0.4431], ["Zr", 0.9667, 0.3841, 0.6982], ["Al", 0.2237, 0.1313, 0.3004], ["Zr", 0.6883, 0.7944, 0.7304], ["O", 0.9641, 0.5732, 0.7163], ["Al", 0.1812, 0.0766, 0.789], ["Al", 0.4994, 0.1885, 0.8096], ["Al", 0.3403, 0.9046, 0.7904], ["Al", 0.2637, 0.4296, 0.3231], ["O", 0.488, 0.0586, 0.3821], ["Al", 0.61, 0.062, 0.8735], ["O", 0.3998, 0.5139, 0.6215], ["O", 0.3215, 0.7433, 0.482], ["Zr", 0.1598, 0.1322, 0.5638], ["O", 0.9922, 0.7727, 0.4195], ["O", 0.3609, 0.7067, 0.6982], ["O", 0.1767, 0.7439, 0.7737], ["O", 0.0815, 0.8416, 0.7031], ["H", 0.3462, 0.3393, 0.2586], ["H", 0.0276, 0.9758, 0.251], ["H", 0.5685, 0.463, 0.2289], ["H", 0.4002, 0.6605, 0.2979], ["H", 0.9431, 0.5951, 0.8723], ["H", 0.5694, 0.2478, 0.9082], ["H", 0.4068, 0.8016, 0.8646], ["H", 0.7834, 0.6985, 0.8718]]}, "definitions": "The barrier for holes is the channel's valence edge less the insulator's, and that for electrons is the insulator's conduction edge less the channel's. By our own rule, the glass's valence edge passes over one filled level for every 20 anions, which in oxides usually puts it 0.2 to 0.7 eV under the highest, and with nitrogen can put it further. Its conduction edge passes over up to as many empty levels that are spread over fewer than ten atoms.", "run_times": ["r²SCAN and HSE06 on the channel in our DFT code, 2 runs (3 to 12 atoms): 24 to 45 s each on 16 vCPUs (AMD EPYC, Intel Xeon).", "melt, quench and vibrations of the glass with PET-MAD, 6 runs (110 atoms): 1,083 to 4,447 s each on 4 vCPUs (AMD EPYC, Intel Xeon).", "r²SCAN relaxation of the glass in our DFT code, 6 runs (110 atoms): 102 to 348 s each on 16 vCPUs (AMD EPYC, Intel Xeon).", "levels of the glass in our DFT code, once with HSE06 and twice with dielectric-dependent PBE0, 6 runs (110 atoms): 188 to 1,112 s each on 16 vCPUs (AMD EPYC, Intel Xeon).", "melt and quench of the film with PET-MAD, 16 runs (144 atoms): 2,240 to 4,421 s each on 4 vCPUs (AMD EPYC).", "relaxation of the sheet on the film with PET-MAD and D3, 16 runs (180 atoms): 433 to 781 s each on 4 vCPUs (AMD EPYC).", "r²SCAN+rVV10 relaxation of the stack in our DFT code, 16 runs (180 atoms): 71 to 317 s each on 16 vCPUs (AMD EPYC, Intel Xeon)."]}